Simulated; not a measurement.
{"formula": "Hf3Zr2Pt3", "space_group": "P6_3/mcm", "property": "plasma frequency and Fermi velocity", "method": {"name": "r²SCAN", "program": "The DFT code and BoltzTraP2 26.3.1", "known_error": "In our tests on 28 metals, its plasma frequencies missed the measured ones by 13% in the median and were mostly too high, most of all in the magnets Fe and FeSn, at 1.7 and 2.6 times the measured."}, "notes": ["BoltzTraP2 interpolated the bands from 936 irreducible k-points. The sums over the Fermi surface are at 300 K, without spin–orbit coupling. The plasma frequency is Drude's, unscreened. All electrons are taken to have one mean free path λ, which isn't calculated. Correlations that make electrons heavier are left out."], "structure": {"cell": {"a": 8.217, "c": 5.325}, "sites": [["Hf", "6g", 0.2434, 0, 0.25], ["Zr", "4d", "1/3", "2/3", 0], ["Pt", "6g", 0.6076, 0, 0.25]], "relaxed_in": "r²SCAN", "starting_structure": "a calculated one, made by putting other elements into a structure from the Materials Project or the Crystallography Open Database and relaxing it with the learned potential PET-OMat"}, "values": {"plasma_frequency_eV": 2.55, "rms_fermi_velocity_1e5_m_per_s": 2.72, "resistivity_times_mean_free_path_1e-16_ohm_m2": 24.2, "lowest_plasma_frequency_eV": 1.61, "highest_plasma_frequency_eV": 3.78, "resistivity_times_mean_free_path_along_best_axis_1e-16_ohm_m2": 12.7, "resistivity_times_mean_free_path_along_worst_axis_1e-16_ohm_m2": 44.4}, "ground_state": {"method": "r²SCAN", "program": "dft", "energy_above_hull_meV_per_atom": 23, "magnetic_order": "none"}, "notes_on_the_results": {"notes": ["The plasma frequency is 1.61 eV in the ab plane and 3.78 along c, with a root mean square of 2.55. On their own k-mesh, these sums have 0.65 states per eV and atom at the Fermi level.", "The resistivity times λ is 44.4 × 10⁻¹⁶ Ω m² in the ab plane and 12.7 along c, with a harmonic mean of 24.2."]}, "run_times": {"this_property": ["r²SCAN single point with band energies, 10 runs (16 atoms, 200 k-points): from 10 s (bands at 35 k-points) to 1.8 min (bands at 320 k-points) on 16 vCPUs, summing to 10 min.", "BoltzTraP2, band interpolation and Boltzmann transport, 5 runs (16 atoms): from 4 s (12 bands, 35 irreducible k-points) to 18 s (13 bands, 936 irreducible k-points) on 4 vCPUs (Intel Xeon), summing to 43 s.", "Together these used 2.7 vCPU-hours."]}}